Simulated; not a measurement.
{"formula": "Sr2Cu5Al5", "space_group": "Amm2", "property": "optical response and colour of a metal", "method": {"name": "r²SCAN", "program": "dft", "known_error": "In our tests on 21 metals, its reflectance near 633 nm missed the measured one by 4 percentage points in the median, but by 19 to 28 in copper, TiN and AuAl₂, and in an earlier test by 38 in VN."}, "notes": ["The spectrum is that of independent particles, without local fields or spin–orbit coupling. The free electrons' damping isn't calculated, but taken as 0.1 eV. The transitions between bands are smeared by 0.1 eV, and their lifetimes, which would smooth peaks and dips, are left out.", "A reflectance is a flat surface's at normal incidence, and the colour is that of its mirror reflection in daylight. They and ε are means over polarisations. The film is free-standing and has that mean ε, and the sunlight is AM1.5G. The sphere is far smaller than the wavelength, and a value for a range is a mean over photon energy.", "r²SCAN puts the filled d bands of Cu too high, so any transitions from them begin too low, in a true metal by some tenths of an eV.", "The lowest plasmon is taken as the first energy at which ε₁ rises through zero with an ε₂ under 2, or under 5 if that zero is sharp. The strongest peak of energy loss can lie far higher. Over 8 eV ε₁ often grazes zero, so the plasmon can be many eV wide, and another zero could have counted. Its energy hasn't been tested against measurement."], "values": {"unscreened_plasma_energy_of_free_electrons_eV": 3.32, "least_unscreened_plasma_energy_over_polarisations_eV": 3.18, "polarisation_of_plasmon_and_onset": "none, as they are those of the mean ε", "lowest_plasmon_eV": 12.73, "interband_onset_eV": null, "reflectance_percent": {"450 nm": 57, "550 nm": 61, "633 nm": 58, "650 nm": 58}, "permittivity_at_633_nm": {"ε1": -1.1, "ε2": 26}, "interband_ε2": {"0.5 eV": 90, "0.75 eV": 44, "1 eV": 26, "1.25 eV": 24, "1.5 eV": 25, "2 eV": 26, "3 eV": 13, "5 eV": 5.0}, "plasmonic_quality_−ε1/ε2_at_633_nm": 0.04, "colour_CIELAB": {"L*": 82, "a*": -1, "b*": 3, "C*": 3}, "sunlight_absorbed_by_an_opaque_piece_percent": 40, "daylight_through_a_10_nm_film_percent": 20, "width_of_hyperbolic_range_eV": 0.0, "absorption_of_a_small_sphere_in_water_um2_per_um3": {"400 to 700 nm": 15, "700 to 1350 nm": 5.4}, "mean_interband_ε2_from_800_to_2500_nm": 36}, "structure": {"cell": {"a": 5.258, "b": 10.307, "c": 8.087}, "sites": [["Sr", "2a", 0, 0, 0], ["Sr", "2b", 0.5, 0, 0.3513], ["Cu", "2a", 0, 0, 0.602], ["Cu", "4d", 0, 0.1935, 0.3963], ["Cu", "4e", 0.5, 0.197, 0.9355], ["Al", "2b", 0.5, 0, 0.7647], ["Al", "8f", 0.2469, 0.2099, 0.6647]], "relaxed_in": "r²SCAN", "starting_structure": "a calculated one, made by putting other elements into a structure from the Materials Project or the Crystallography Open Database and relaxing it with the learned potential PET-OMat"}, "ground_state": {"method": "r²SCAN", "program": "dft", "energy_above_hull_meV_per_atom": 40, "magnetic_order": "none"}, "notes_on_the_results": {"notes": ["The free electrons' plasma energy is 3.32 eV (3.2 along a, 3.2 along b and 3.5 along c). The mean ε₁ first rises through zero at 1.16 eV, but with an ε₂ of 25 that is too damped to count as a plasmon. The lowest zero that is sharp, or has little loss, is the plasmon at 12.73 eV.", "The mean ε₂ of the transitions between bands is already over 1 at 0.3 eV, the lowest energy that is looked at, so no onset is given. A clear window, in which it stays under 1 just above the plasmon, is looked for only where the plasmon lies under 5 eV.", "At 633 nm, by axis, ε is −4.6 + 32i along a, −3.2 + 22i along b and 4.5 + 23i along c. Depending on the polarisation, it reflects 64% along a, 58% along b and 53% along c, a contrast of 10 points by the unrounded values.", "The absorption of a small sphere of it in water has no strong, clear peak between 0.5 and 5 eV, but rises to 106 μm² per μm³ by 5 eV. The sphere's plasmon needs ε₁ near −3.5 and a small ε₂.", "From 1.63 eV to 2.06 eV, ε₁ is negative for one polarisation and positive for another, and that is the widest of several such stretches. But to count as hyperbolic it has to be larger in size than ε₂ in both, and no such range is 0.05 eV wide. Within that stretch it comes nearest at 1.98 eV, where ε is −5.2 + 32i along a, −3.5 + 22i along b and 3.8 + 24i along c."]}, "run_times": {"this_property": ["r²SCAN single point with independent-particle optics (12 atoms, 288 k-points, 75 empty bands, k·p interpolation between the k-points): 46 min on 4 vCPUs (AMD EPYC)."]}}